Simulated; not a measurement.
{"formula": "CrNi3Sb4", "space_group": "P-3m1", "property": "Bader charges", "method": {"name": "r²SCAN, with Bader's analysis of the density", "program": "our DFT code", "known_error": "In our tests on over 100 crystals, our DFT code's and VASP's mean charges of an element differed by 0.01 e in the median, and by about 0.3 e at most, in perchlorates, where our DFT code's match a calculation with all the electrons."}, "notes": ["Sites are numbered by element in the order of the structure's list, and are given only where an element's atoms differ by 0.05 e or more.", "A Bader charge is not an oxidation state: in a salt it's usually smaller, and in an alloy it also counts how the atoms share the space.", "Our own script averages the atoms' charges, and gives any maximum of the density on a bond between two like atoms of a non-metal or metalloid to those atoms.", "Electrons between the atoms, as in an electride, count as an atom's unless the density has a maximum there.", "The values leave out spin–orbit coupling.", "The remaining notes are on the crystal's structure and ground state.", "r²SCAN puts the magnetic metals Cr, Fe and Co too low in energy beside many of their compounds, so one that has been made can seem unstable, most of all where that element is among its competing phases.", "r²SCAN can give a metal moments that are too large, or that the real one lacks, and can choose the wrong order."], "caution": "The crystal's structure or ground state is in some doubt; see the notes after the results.", "values": {"mean_charges_e": {"Cr": 0.75, "Ni": -0.22, "Sb": -0.02}, "charges_of_unlike_sites_e": {"Sb1": -0.24, "Sb2": 0.2}, "mean_basin_volumes_Å3": {"Cr": 12.8, "Ni": 13.0, "Sb": 23.3}}, "structure": {"cell": {"a": 3.979, "c": 10.576}, "sites": [["Cr", "1a", 0, 0, 0], ["Ni", "1b", 0, 0, 0.5], ["Ni", "2c", 0, 0, 0.2572], ["Sb", "2d", "1/3", "2/3", 0.1457], ["Sb", "2d", "1/3", "2/3", 0.6199]], "relaxed_in": "r²SCAN", "starting_structure": "a calculated one from the Materials Project"}, "ground_state": {"method": "r²SCAN", "program": "our DFT code", "energy_above_hull_meV_per_atom": 21, "magnetic_order": "ferromagnetic", "kind_of_order_is_decided_in_this_method": false}, "notes_on_the_results": {"notes": ["The remaining notes are on the crystal's structure and ground state.", "The magnetic order is undecided, since the lowest states are too close to rank with confidence."]}, "run_times": {"this_property": ["Our DFT code, r²SCAN single point with Bader charges (8 atoms, 882 k-points, spin-polarised): 35 s on 16 vCPUs (AMD EPYC)."]}}